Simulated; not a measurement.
{"material": "amorphous Hf₀.₈Al₀.₂O₁.₉ on Ge", "family": "amorphous insulators on silicon, germanium and other cubic channels", "design": {"channel": "Ge", "host": "Hf", "guest": "Al", "share": 0.2, "nitrogen": 0}, "what": "one periodic stack of amorphous Hf₀.₈Al₀.₂O₁.₉ and Ge(001), with two interfaces", "formula": "Al8Hf32Ge88O92", "method": "A stack is periodic, with two abrupt interfaces on Ge(001), and has no native oxide, interlayer, hydrogen or fixed charge. The insulator has just enough extra anions to take the electrons of the faces' cut bonds. The insulator was melted and quenched between the faces by the learned potential PET-MAD, with every mass set to 25 u, under restraints that keep the channel whole, its back bonds free of anions, the anions apart and the film unpolarised. Then r²SCAN relaxed it for up to about eight steps at one k-point, with the channel's inner planes held, and lined up the two sides by the potentials at their atoms. The insulator's edges are medians over 6 cells of the glass alone, which PET-MAD quenched and r²SCAN relaxed. They are from PBE0 with 1/ε∞ of exact exchange, in one snapshot of PET-MAD's zero-point and 300 K vibrations. The channel's edges are HSE06's at r²SCAN's lattice, with the valence edge raised as spin–orbit coupling raises r²SCAN's. The code is our DFT code, but for the channel's lattice and spin–orbit shift and the glass's ε∞, which are VASP's.", "check_against_measurements": {"summary": "This method failed its check, against internal photoemission from one group on 12 channels and photoemission from seven groups on silicon. Between channels, a change in the insulator's conduction edge over the channel's valence edge was 0.68 eV off (root mean square), where 0.5 was allowed and predicting no change gives 0.70. A change of insulator was 0.69 eV off for electrons, against 0.64, and 0.87 for holes, against 0.92. Without silica, both were about twice as far off as predicting no change. Against internal photoemission, the conduction edges of insulators other than silica lay 0.5 eV too low on silicon, on average, and 0.5 eV too high on germanium. Barriers for holes were 0.7 eV too high on average, and Al₂O₃'s and HfO₂'s on silicon 0.9 to 2.3 eV too high. Nine of the alloy channels weren't compared, SiGe among them. The channel's gap, which the barrier for electrons subtracts, is unchecked, as are the density, the permittivity and the bonds.", "properties": {}}, "caveats": ["The potential feels no long-range field, and it sets where the ions near the interface end up, and so the interface's dipole. Melting eight pairs again in r²SCAN moved their mean barriers by up to 0.7 eV, and the standard errors leave that out.", "A stack has a gap if r²SCAN gives it over 0.3 eV at its one k-point. The others are averaged in, and the mean is unsound if they are the majority.", "By our own rule, a cell is partly crystallised if its cations' strongest Bragg peak is over half a perfect crystal's. Glassy ones have 0.15 to 0.4 of it, and some lie between.", "The hybrid's gaps of these glasses can miss those of real films by about 2 eV either way. Silica's is 9.9 eV against a measured 8.9 (Afanas'ev and Stesmans, 2000)."], "against_photoemission": "This very pair wasn't compared. In the check's HfO₂ on Ge, the insulator's conduction edge over the channel's valence edge is 0.52 eV above one group's measured value, and the barrier for holes is within 0.1 eV of what follows from that group's gap of the insulator. This design may miss by another amount.", "this_stack": {"electron_barrier_ev": 2.528, "hole_barrier_ev": 3.243, "r2scan_gap_at_one_k_point_ev": 0.827}, "mean_of_all_stacks": {"electron_barrier_ev": 2.818, "hole_barrier_ev": 2.953, "percent_with_a_gap": 90.0}, "partly_crystallised": false, "strongest_bragg_peak_of_the_cations": 0.247, "mean_atom_of_the_channel_faces": {"bonds_to_insulator_anions": 2.0, "bonds_to_insulator_cations": 0.062, "bonds_along_the_face": 0.0, "share_with_under_four_bonds": 0.062}, "largest_force_left_ev_angstrom": 0.122, "quench_ps": 13.8, "structure_from_learned_potential": {"lattice_angstrom": [[11.361, 0.0, 0.0], [0.0, 11.361, 0.0], [0.0, 0.0, 29.735]], "sites_fractional": [["Ge", 0.0049, 0.0082, 0.4741], ["Ge", 0.1955, 0.2294, 0.48], ["Ge", 0.0003, 0.4833, 0.4703], ["Ge", 0.2809, 0.751, 0.482], ["Ge", 0.4667, 0.9864, 0.4858], ["Ge", 0.8006, 0.2678, 0.4823], ["Ge", 0.5061, 0.5124, 0.473], ["Ge", 0.7133, 0.7234, 0.4798], ["Ge", 0.1199, 0.3651, 0.4222], ["Ge", 0.361, 0.1263, 0.4367], ["Ge", 0.1289, 0.8621, 0.4352], ["Ge", 0.3818, 0.6301, 0.4247], ["Ge", 0.6329, 0.3651, 0.4368], ["Ge", 0.875, 0.125, 0.4262], ["Ge", 0.6138, 0.8796, 0.4351], ["Ge", 0.8711, 0.6248, 0.4328], ["Ge", 0.9955, 0.2444, 0.3775], ["Ge", 0.2473, 0.9963, 0.3854], ["Ge", 0.9976, 0.7495, 0.3848], ["Ge", 0.2511, 0.4993, 0.3817], ["Ge", 0.4971, 0.2477, 0.3873], ["Ge", 0.7444, 0.9965, 0.3841], ["Ge", 0.5041, 0.7576, 0.3807], ["Ge", 0.7473, 0.4962, 0.3847], ["Ge", 0.125, 0.125, 0.3343], ["Ge", 0.375, 0.375, 0.3343], ["Ge", 0.125, 0.625, 0.3343], ["Ge", 0.375, 0.875, 0.3343], ["Ge", 0.625, 0.125, 0.3343], ["Ge", 0.875, 0.375, 0.3343], ["Ge", 0.625, 0.625, 0.3343], ["Ge", 0.875, 0.875, 0.3343], ["Ge", 0.0, 0.0, 0.2866], ["Ge", 0.25, 0.25, 0.2866], ["Ge", 0.0, 0.5, 0.2866], ["Ge", 0.25, 0.75, 0.2866], ["Ge", 0.5, 0.0, 0.2866], ["Ge", 0.75, 0.25, 0.2866], ["Ge", 0.5, 0.5, 0.2866], ["Ge", 0.75, 0.75, 0.2866], ["Ge", 0.125, 0.375, 0.2388], ["Ge", 0.375, 0.125, 0.2388], ["Ge", 0.125, 0.875, 0.2388], ["Ge", 0.375, 0.625, 0.2388], ["Ge", 0.625, 0.375, 0.2388], ["Ge", 0.875, 0.125, 0.2388], ["Ge", 0.625, 0.875, 0.2388], ["Ge", 0.875, 0.625, 0.2388], ["Ge", 0.0, 0.25, 0.191], ["Ge", 0.25, 0.0, 0.191], ["Ge", 0.0, 0.75, 0.191], ["Ge", 0.25, 0.5, 0.191], ["Ge", 0.5, 0.25, 0.191], ["Ge", 0.75, 0.0, 0.191], ["Ge", 0.5, 0.75, 0.191], ["Ge", 0.75, 0.5, 0.191], ["Ge", 0.125, 0.125, 0.1433], ["Ge", 0.375, 0.375, 0.1433], ["Ge", 0.125, 0.625, 0.1433], ["Ge", 0.375, 0.875, 0.1433], ["Ge", 0.625, 0.125, 0.1433], ["Ge", 0.875, 0.375, 0.1433], ["Ge", 0.625, 0.625, 0.1433], ["Ge", 0.875, 0.875, 0.1433], ["Ge", 0.0051, 0.9958, 0.0936], ["Ge", 0.256, 0.2495, 0.0925], ["Ge", 0.9917, 0.5066, 0.09], ["Ge", 0.2547, 0.7483, 0.0966], ["Ge", 0.4986, 0.0047, 0.0969], ["Ge", 0.7619, 0.2432, 0.0939], ["Ge", 0.4997, 0.5008, 0.0954], ["Ge", 0.7513, 0.7561, 0.094], ["Ge", 0.1368, 0.3857, 0.047], ["Ge", 0.387, 0.1223, 0.0422], ["Ge", 0.136, 0.8718, 0.0468], ["Ge", 0.3909, 0.641, 0.049], ["Ge", 0.6261, 0.3689, 0.0516], ["Ge", 0.8902, 0.1198, 0.0422], ["Ge", 0.6214, 0.8823, 0.0508], ["Ge", 0.8757, 0.6585, 0.0354], ["Ge", 0.0412, 0.239, 0.9984], ["Ge", 0.2535, 0.9988, 0.9955], ["Ge", 0.054, 0.7332, 0.991], ["Ge", 0.2616, 0.5247, 0.0019], ["Ge", 0.5485, 0.2229, 0.998], ["Ge", 0.7431, 0.0012, 0.0001], ["Ge", 0.4577, 0.8132, 0.0046], ["Ge", 0.7158, 0.4745, 0.9901], ["O", 0.6191, 0.5167, 0.9443], ["Hf", 0.445, 0.1019, 0.5965], ["Hf", 0.469, 0.4111, 0.6504], ["O", 0.1098, 0.5338, 0.5059], ["Hf", 0.3376, 0.5725, 0.7451], ["Hf", 0.4616, 0.4249, 0.9094], ["O", 0.3455, 0.276, 0.787], ["O", 0.9202, 0.9572, 0.5203], ["O", 0.4996, 0.5681, 0.8719], ["Al", 0.915, 0.4021, 0.9266], ["Hf", 0.1924, 0.2091, 0.9116], ["O", 0.1402, 0.8859, 0.6929], ["O", 0.0361, 0.2972, 0.9407], ["O", 0.4234, 0.2801, 0.6099], ["O", 0.9214, 0.6869, 0.8227], ["O", 0.5367, 0.3004, 0.8618], ["O", 0.9282, 0.9698, 0.6782], ["O", 0.6876, 0.7266, 0.6374], ["O", 0.1536, 0.6183, 0.9759], ["Hf", 0.7076, 0.9192, 0.8902], ["Hf", 0.6282, 0.6531, 0.5792], ["O", 0.5294, 0.767, 0.9537], ["Hf", 0.2269, 0.2889, 0.5945], ["Hf", 0.9381, 0.1211, 0.5725], ["O", 0.6741, 0.1354, 0.9785], ["O", 0.8013, 0.9878, 0.594], ["O", 0.1967, 0.667, 0.7774], ["O", 0.6953, 0.5977, 0.7955], ["O", 0.1658, 0.1157, 0.7334], ["O", 0.4174, 0.1952, 0.7028], ["Hf", 0.8497, 0.6211, 0.6437], ["O", 0.6524, 0.9143, 0.6953], ["O", 0.801, 0.3216, 0.9011], ["O", 0.9941, 0.7084, 0.6709], ["Hf", 0.7675, 0.0448, 0.6563], ["O", 0.0474, 0.9973, 0.5958], ["Hf", 0.0842, 0.7155, 0.7299], ["O", 0.1598, 0.3835, 0.7551], ["O", 0.2734, 0.9268, 0.9408], ["O", 0.0391, 0.8123, 0.9411], ["Hf", 0.5065, 0.207, 0.8061], ["O", 0.0809, 0.1299, 0.5031], ["O", 0.9673, 0.58, 0.7484], ["O", 0.2252, 0.7885, 0.617], ["Al", 0.9213, 0.8406, 0.8094], ["O", 0.773, 0.5595, 0.589], ["O", 0.1009, 0.0589, 0.8975], ["Hf", 0.051, 0.8542, 0.6312], ["O", 0.0026, 0.9207, 0.8499], ["O", 0.4781, 0.7482, 0.5699], ["O", 0.2763, 0.6614, 0.5319], ["O", 0.2198, 0.3261, 0.5261], ["O", 0.5955, 0.1013, 0.643], ["O", 0.7681, 0.9078, 0.9538], ["O", 0.1235, 0.2306, 0.8486], ["Hf", 0.224, 0.3712, 0.8246], ["Hf", 0.7167, 0.9442, 0.7643], ["O", 0.8569, 0.4205, 0.9815], ["O", 0.9222, 0.2658, 0.8124], ["Hf", 0.649, 0.4706, 0.7401], ["O", 0.3577, 0.4674, 0.9609], ["O", 0.5892, 0.8123, 0.7687], ["O", 0.9218, 0.7696, 0.5958], ["Al", 0.8309, 0.6492, 0.7692], ["O", 0.0699, 0.4741, 0.8266], ["Hf", 0.5028, 0.0475, 0.6993], ["O", 0.3843, 0.92, 0.7315], ["O", 0.8301, 0.8046, 0.7557], ["O", 0.4974, 0.5469, 0.6094], ["Al", 0.8453, 0.8673, 0.5606], ["O", 0.9555, 0.265, 0.7217], ["O", 0.8969, 0.3863, 0.4959], ["O", 0.3482, 0.1364, 0.9174], ["O", 0.7334, 0.7792, 0.5362], ["Hf", 0.9694, 0.1063, 0.8502], ["O", 0.1716, 0.2955, 0.6618], ["Hf", 0.3501, 0.6634, 0.5952], ["O", 0.607, 0.3074, 0.7634], ["Hf", 0.0304, 0.0092, 0.7317], ["Al", 0.648, 0.6735, 0.9438], ["O", 0.8646, 0.1838, 0.6337], ["Hf", 0.7854, 0.2277, 0.7711], ["Hf", 0.1375, 0.8766, 0.8919], ["O", 0.9295, 0.465, 0.6538], ["O", 0.7474, 0.6166, 0.7095], ["Hf", 0.9865, 0.4052, 0.7707], ["O", 0.6936, 0.7288, 0.891], ["O", 0.3961, 0.4632, 0.5083], ["O", 0.2961, 0.3568, 0.8863], ["O", 0.1631, 0.1396, 0.9799], ["O", 0.3192, 0.5193, 0.8125], ["O", 0.4508, 0.7399, 0.6632], ["O", 0.2964, 0.8818, 0.8536], ["Hf", 0.985, 0.3063, 0.6569], ["O", 0.9119, 0.0514, 0.7831], ["O", 0.9561, 0.5335, 0.9039], ["Hf", 0.6024, 0.7378, 0.6984], ["O", 0.1496, 0.6943, 0.8667], ["O", 0.6118, 0.6108, 0.5037], ["O", 0.3599, 0.8776, 0.4995], ["O", 0.7479, 0.6355, 0.9934], ["O", 0.8076, 0.4071, 0.7582], ["O", 0.4075, 0.7211, 0.8057], ["Hf", 0.2598, 0.259, 0.722], ["Hf", 0.4106, 0.9887, 0.8947], ["O", 0.6204, 0.4095, 0.6785], ["O", 0.3529, 0.4344, 0.7014], ["O", 0.5117, 0.5946, 0.733], ["O", 0.0435, 0.858, 0.7678], ["O", 0.822, 0.0794, 0.887], ["O", 0.3968, 0.9859, 0.6466], ["O", 0.2493, 0.6757, 0.6996], ["O", 0.7451, 0.1014, 0.7243], ["O", 0.5839, 0.0419, 0.9039], ["O", 0.2679, 0.4815, 0.5895], ["O", 0.0473, 0.2581, 0.591], ["O", 0.5516, 0.0407, 0.7678], ["Al", 0.2696, 0.6709, 0.8293], ["O", 0.5412, 0.8663, 0.8546], ["Hf", 0.6792, 0.2069, 0.8948], ["Hf", 0.4357, 0.9035, 0.7978], ["Hf", 0.5824, 0.6875, 0.8365], ["O", 0.5075, 0.0468, 0.538], ["O", 0.6884, 0.165, 0.8237], ["O", 0.4149, 0.0628, 0.8325], ["Hf", 0.3114, 0.8439, 0.6757], ["Al", 0.2491, 0.4921, 0.5289], ["O", 0.2797, 0.1286, 0.5811], ["Al", 0.0183, 0.6004, 0.8585], ["O", 0.7739, 0.8985, 0.8277], ["O", 0.8106, 0.1885, 0.532], ["O", 0.55, 0.29, 0.9439]]}, "structure_after_r2scan": {"lattice_angstrom": [[11.361, 0.0, 0.0], [0.0, 11.361, 0.0], [0.0, 0.0, 29.735]], "sites_fractional": [["Ge", 0.0027, 0.0074, 0.4737], ["Ge", 0.193, 0.2279, 0.4788], ["Ge", 0.9952, 0.4814, 0.4718], ["Ge", 0.277, 0.7485, 0.4805], ["Ge", 0.4604, 0.9834, 0.4856], ["Ge", 0.7967, 0.2668, 0.4812], ["Ge", 0.5009, 0.5095, 0.4726], ["Ge", 0.7068, 0.7212, 0.4788], ["Ge", 0.1159, 0.3668, 0.4228], ["Ge", 0.3591, 0.1252, 0.4366], ["Ge", 0.1249, 0.8603, 0.4354], ["Ge", 0.3795, 0.628, 0.4243], ["Ge", 0.6299, 0.3643, 0.437], ["Ge", 0.8739, 0.1243, 0.4262], ["Ge", 0.6099, 0.8789, 0.4353], ["Ge", 0.8685, 0.6241, 0.4339], ["Ge", 0.995, 0.2436, 0.3773], ["Ge", 0.2457, 0.9947, 0.3851], ["Ge", 0.9949, 0.7478, 0.3843], ["Ge", 0.2491, 0.4977, 0.3811], ["Ge", 0.4963, 0.2469, 0.3865], ["Ge", 0.7432, 0.9957, 0.3835], ["Ge", 0.5021, 0.7562, 0.3802], ["Ge", 0.7461, 0.495, 0.3847], ["Ge", 0.125, 0.125, 0.3343], ["Ge", 0.375, 0.375, 0.3343], ["Ge", 0.125, 0.625, 0.3343], ["Ge", 0.375, 0.875, 0.3343], ["Ge", 0.625, 0.125, 0.3343], ["Ge", 0.875, 0.375, 0.3343], ["Ge", 0.625, 0.625, 0.3343], ["Ge", 0.875, 0.875, 0.3343], ["Ge", 0.0, 0.0, 0.2866], ["Ge", 0.25, 0.25, 0.2866], ["Ge", 0.0, 0.5, 0.2866], ["Ge", 0.25, 0.75, 0.2866], ["Ge", 0.5, 0.0, 0.2866], ["Ge", 0.75, 0.25, 0.2866], ["Ge", 0.5, 0.5, 0.2866], ["Ge", 0.75, 0.75, 0.2866], ["Ge", 0.125, 0.375, 0.2388], ["Ge", 0.375, 0.125, 0.2388], ["Ge", 0.125, 0.875, 0.2388], ["Ge", 0.375, 0.625, 0.2388], ["Ge", 0.625, 0.375, 0.2388], ["Ge", 0.875, 0.125, 0.2388], ["Ge", 0.625, 0.875, 0.2388], ["Ge", 0.875, 0.625, 0.2388], ["Ge", 0.0, 0.25, 0.191], ["Ge", 0.25, 0.0, 0.191], ["Ge", 0.0, 0.75, 0.191], ["Ge", 0.25, 0.5, 0.191], ["Ge", 0.5, 0.25, 0.191], ["Ge", 0.75, 0.0, 0.191], ["Ge", 0.5, 0.75, 0.191], ["Ge", 0.75, 0.5, 0.191], ["Ge", 0.125, 0.125, 0.1433], ["Ge", 0.375, 0.375, 0.1433], ["Ge", 0.125, 0.625, 0.1433], ["Ge", 0.375, 0.875, 0.1433], ["Ge", 0.625, 0.125, 0.1433], ["Ge", 0.875, 0.375, 0.1433], ["Ge", 0.625, 0.625, 0.1433], ["Ge", 0.875, 0.875, 0.1433], ["Ge", 0.0036, 0.9963, 0.0942], ["Ge", 0.2546, 0.2495, 0.0928], ["Ge", 0.9919, 0.5041, 0.0906], ["Ge", 0.2548, 0.7477, 0.0969], ["Ge", 0.4988, 0.003, 0.0967], ["Ge", 0.7603, 0.2424, 0.0943], ["Ge", 0.4983, 0.5009, 0.0961], ["Ge", 0.7522, 0.754, 0.0947], ["Ge", 0.1341, 0.3836, 0.0467], ["Ge", 0.3823, 0.1199, 0.0419], ["Ge", 0.134, 0.8712, 0.048], ["Ge", 0.391, 0.6407, 0.0489], ["Ge", 0.6217, 0.3665, 0.0528], ["Ge", 0.8842, 0.116, 0.0424], ["Ge", 0.6159, 0.8725, 0.0517], ["Ge", 0.8746, 0.6542, 0.0362], ["Ge", 0.034, 0.2365, 0.0005], ["Ge", 0.245, 1.0, 0.9965], ["Ge", 0.0503, 0.732, 0.9929], ["Ge", 0.2585, 0.5242, 0.0033], ["Ge", 0.5431, 0.2216, 0.999], ["Ge", 0.7346, 0.9962, 0.0022], ["Ge", 0.4525, 0.8129, 0.003], ["Ge", 0.7098, 0.4695, 0.9914], ["O", 0.6138, 0.5106, 0.9457], ["Hf", 0.432, 0.0944, 0.5975], ["Hf", 0.4516, 0.414, 0.6468], ["O", 0.1037, 0.5254, 0.5092], ["Hf", 0.3218, 0.5625, 0.7439], ["Hf", 0.4512, 0.4178, 0.9094], ["O", 0.3311, 0.2702, 0.7873], ["O", 0.9161, 0.9595, 0.5207], ["O", 0.4917, 0.5598, 0.8723], ["Al", 0.9048, 0.3957, 0.9271], ["Hf", 0.1788, 0.2049, 0.9123], ["O", 0.1272, 0.8801, 0.6936], ["O", 0.0269, 0.2929, 0.9424], ["O", 0.4112, 0.2725, 0.612], ["O", 0.9083, 0.6811, 0.8237], ["O", 0.5242, 0.2935, 0.8608], ["O", 0.9132, 0.9624, 0.6788], ["O", 0.6755, 0.7237, 0.6384], ["O", 0.1514, 0.619, 0.9779], ["Hf", 0.6951, 0.9134, 0.8917], ["Hf", 0.6199, 0.6562, 0.5781], ["O", 0.5279, 0.7604, 0.9541], ["Hf", 0.2136, 0.2818, 0.5948], ["Hf", 0.9241, 0.1177, 0.5727], ["O", 0.6644, 0.13, 0.9818], ["O", 0.7884, 0.9832, 0.5934], ["O", 0.1846, 0.6606, 0.7773], ["O", 0.682, 0.5915, 0.7958], ["O", 0.1494, 0.1111, 0.7343], ["O", 0.4022, 0.1822, 0.7066], ["Hf", 0.8363, 0.6182, 0.6438], ["O", 0.6403, 0.908, 0.6968], ["O", 0.7909, 0.3151, 0.9017], ["O", 0.981, 0.7039, 0.671], ["Hf", 0.7539, 0.0383, 0.6561], ["O", 0.0333, 0.9945, 0.5975], ["Hf", 0.0707, 0.7095, 0.7301], ["O", 0.1469, 0.3783, 0.7554], ["O", 0.2604, 0.9266, 0.9422], ["O", 0.0315, 0.8079, 0.9424], ["Hf", 0.4931, 0.2013, 0.8045], ["O", 0.0808, 0.1278, 0.5016], ["O", 0.9535, 0.5751, 0.7491], ["O", 0.2143, 0.7854, 0.6172], ["Al", 0.9086, 0.8349, 0.81], ["O", 0.7608, 0.5583, 0.589], ["O", 0.0863, 0.0552, 0.8984], ["Hf", 0.0401, 0.8492, 0.631], ["O", 0.991, 0.9158, 0.8502], ["O", 0.4707, 0.7557, 0.571], ["O", 0.2714, 0.6586, 0.5308], ["O", 0.2182, 0.3194, 0.5269], ["O", 0.5812, 0.0925, 0.6436], ["O", 0.7578, 0.9054, 0.9549], ["O", 0.1111, 0.2251, 0.849], ["Hf", 0.2113, 0.3646, 0.8251], ["Hf", 0.7054, 0.9406, 0.7657], ["O", 0.8494, 0.4118, 0.9827], ["O", 0.9087, 0.2596, 0.8121], ["Hf", 0.6347, 0.4661, 0.7394], ["O", 0.3506, 0.4655, 0.9611], ["O", 0.577, 0.8067, 0.7709], ["O", 0.9117, 0.7673, 0.5952], ["Al", 0.8173, 0.6433, 0.7701], ["O", 0.0567, 0.4683, 0.8272], ["Hf", 0.4897, 0.0376, 0.7002], ["O", 0.3714, 0.9099, 0.7331], ["O", 0.8163, 0.7987, 0.7569], ["O", 0.489, 0.5491, 0.6062], ["Al", 0.8389, 0.8666, 0.5594], ["O", 0.9397, 0.2618, 0.7214], ["O", 0.8916, 0.3842, 0.4967], ["O", 0.3357, 0.1347, 0.9196], ["O", 0.7278, 0.7785, 0.535], ["Hf", 0.9563, 0.1001, 0.8501], ["O", 0.1563, 0.2902, 0.6624], ["Hf", 0.3427, 0.6663, 0.5935], ["O", 0.5946, 0.303, 0.7624], ["Hf", 0.0163, 0.001, 0.7316], ["Al", 0.645, 0.666, 0.944], ["O", 0.8507, 0.1781, 0.6344], ["Hf", 0.773, 0.2244, 0.7698], ["Hf", 0.1268, 0.8743, 0.8927], ["O", 0.9139, 0.4607, 0.6547], ["O", 0.7336, 0.6114, 0.7098], ["Hf", 0.9733, 0.4006, 0.7711], ["O", 0.6863, 0.7224, 0.8911], ["O", 0.3927, 0.4606, 0.509], ["O", 0.2838, 0.3521, 0.8866], ["O", 0.1534, 0.1357, 0.9811], ["O", 0.3073, 0.5118, 0.8119], ["O", 0.4386, 0.733, 0.6642], ["O", 0.2844, 0.8854, 0.8554], ["Hf", 0.9704, 0.3023, 0.6566], ["O", 0.8971, 0.0432, 0.7827], ["O", 0.9456, 0.528, 0.9051], ["Hf", 0.5897, 0.7325, 0.6996], ["O", 0.1383, 0.6887, 0.8668], ["O", 0.604, 0.6113, 0.5034], ["O", 0.3513, 0.8768, 0.4985], ["O", 0.7458, 0.6288, 0.9947], ["O", 0.794, 0.4041, 0.7583], ["O", 0.3943, 0.7179, 0.81], ["Hf", 0.2454, 0.2523, 0.7219], ["Hf", 0.3997, 0.9886, 0.8963], ["O", 0.5999, 0.4107, 0.6774], ["O", 0.3397, 0.4263, 0.7], ["O", 0.4961, 0.5897, 0.7347], ["O", 0.0305, 0.8512, 0.7684], ["O", 0.8093, 0.0744, 0.8866], ["O", 0.3831, 0.978, 0.6476], ["O", 0.2353, 0.6682, 0.6993], ["O", 0.7316, 0.0963, 0.724], ["O", 0.574, 0.0395, 0.906], ["O", 0.2646, 0.4761, 0.5905], ["O", 0.0336, 0.2545, 0.591], ["O", 0.5385, 0.0337, 0.7687], ["Al", 0.2563, 0.6602, 0.8292], ["O", 0.5302, 0.8627, 0.8565], ["Hf", 0.6681, 0.2019, 0.8932], ["Hf", 0.4227, 0.8978, 0.7999], ["Hf", 0.5712, 0.6827, 0.8374], ["O", 0.4941, 0.0449, 0.5387], ["O", 0.6765, 0.1588, 0.8224], ["O", 0.4062, 0.0602, 0.834], ["Hf", 0.2988, 0.837, 0.6767], ["Al", 0.2459, 0.4862, 0.5295], ["O", 0.2654, 0.1215, 0.5842], ["Al", 0.0061, 0.5953, 0.8591], ["O", 0.762, 0.8928, 0.8291], ["O", 0.8017, 0.1875, 0.5313], ["O", 0.5419, 0.2847, 0.9441]]}, "definitions": "The barrier for holes is the channel's valence edge less the insulator's, and that for electrons is the insulator's conduction edge less the channel's. By our own rule, the glass's valence edge passes over one filled level for every 20 anions, which in oxides usually puts it 0.2 to 0.7 eV under the highest, and with nitrogen can put it further. Its conduction edge passes over up to as many empty levels that are spread over fewer than ten atoms.", "run_times": ["r²SCAN and HSE06 on the channel's crystal in our DFT code (8 atoms): 44 s on 16 vCPUs (Intel Xeon).", "melt, quench and vibrations of the glass with PET-MAD, 6 runs (116 atoms): 1,861 to 2,797 s each on 4 vCPUs (AMD EPYC).", "r²SCAN relaxation of the glass in our DFT code, 6 runs (116 atoms): 190 to 754 s each on 16 vCPUs (AMD EPYC, Intel Xeon).", "levels of the glass in our DFT code, once with HSE06 and twice with dielectric-dependent PBE0, 6 runs (116 atoms): 586 to 992 s each on 16 vCPUs (AMD EPYC, Intel Xeon).", "melt and quench of the insulator on the channel with PET-MAD, 10 runs (220 atoms): 719 to 1,246 s each on 16 vCPUs (AMD EPYC, Intel Xeon).", "r²SCAN relaxation of the stack in our DFT code, 10 runs (220 atoms): 280 to 566 s each on 16 vCPUs (AMD EPYC, Intel Xeon)."]}